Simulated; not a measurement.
{"step": "Ge• + HF → Ge–F + H", "site": "a dangling bond on Ge, backed by three O", "place": "5.1 Å into the amorphous GeO₂ from interface 1, Ge(001) under nitrided GeO₂", "stack": "nitrided GeO₂ on Ge(001)", "series": ["a molecule that passivates one dangling bond and frees an H atom (at H110, a dangling bond on Ge, backed by three O) in a stack of nitrided GeO₂ on Ge(001), by the molecule"], "model": "The clean cell has 193 atoms and is 11.4 × 11.4 Å in the plane. It repeats 17 Å of Ge and 11 Å of amorphous GeO₂, with no vacuum. In the plane the Ge has r²SCAN's lattice constant (a = 5.677 Å). The film is one small, fully bonded network of about 3.6 g/cm³, which stands in for the glass. It has five N atoms near interface 1 and three near interface 2, but its band edges and permittivity are taken as the pure oxide's. The channel's atoms with one, two and three bonds to O or N number 1, 7 and 0 at interface 1, and 4, 3 and 1 at interface 2. The cell is one of 48 networks that were annealed by switching bonds under a model of springs, with four H atoms on chosen sorts of site. The learned potential PET-MAD relaxed the lowest, and r²SCAN chose among eight for a low energy, a clean gap, a small field in the channel and a usual density. The cell was aged until 47 anneals and pushes with PET-MAD proposed nothing that r²SCAN put 0.01 eV lower. r²SCAN then relaxed its atoms and its period. A real interface has many local structures, and this is only one.", "method": "Plane-wave PAW DFT in our DFT code, with waves that fade out about a cutoff of 510 eV and end at 561, the one k-point (¼, ¼, ¼) and 0.01 eV of Gaussian smearing. A model of springs sketched routes for this step, with its possible partners and the sides from which they meet. A learned potential followed those, and proposed 2 routes. The meta-GGA r²SCAN took a single point at each one's top, and relaxed the ends of each, with all atoms free in a fixed lattice. It ran a climbing-image nudged elastic band of five inner images on 2 of them, and the one with about the lowest top is given, with a preference for the named bonds and for low ends. The screened hybrid HSE06 then relaxed that route's ends and band again. The values in the double range-separated hybrid HISS and the long-range corrected hybrid LC-ωPBE are single points on HSE06's structures. The values in r²SCAN+rVV10 and the GGA RPBE are single points on r²SCAN's structures. The periodic images of each stage's fitted dipole are removed by this study's own model of layered dielectrics. Every functional's start, top and end were solved with a search for lower electronic states. This is one step at one site of one model, and another mechanism can be lower. The energies have no vibrations, tunnelling or temperature.", "known_errors": "Against 10 measured activation energies of H₂'s reaction with dangling bonds and of the H's loss, with zero-point terms, HSE06 was 0.35 eV off on average (16% of their size). That missed our marks, but beat predicting no change between like cases. The others' mean misses were: HISS 0.36 eV (17%), r²SCAN 0.39 eV (18%). At the Si and Ge of a channel, its barriers counted from H₂ in the gas were on average 0.33 eV too low (21%), and its energies to free an H atom 0.48 eV too high (18%). Some of the measured barriers count from H₂ dissolved in the oxide, which could move that first error by 0.1 eV (6%) either way. Those are all in Si, SiGe, SiC or SiO₂, and no other material's, passivant's or step's energy was checked. In 162 cases drawn at random, a wider search from another seed found a top over 0.1 eV lower in r²SCAN for 11, by up to 1.05 eV (65% of its barrier). In 124 cases, VASP's r²SCAN barrier on the same structures differed by 0.01 eV on average (0.9%). A site alone was relaxed once from the clean stack's structure, with no search for lower forms. ", "notes": ["In HSE06 and r²SCAN the H that is given off ends bonded to Ge15, and not as a free atom.", "In HSE06 the program warned that an end may lie above its minimum, which would make the barrier from it too low.", "In HSE06 the path passes a well of at least 0.47 eV, so it is more than one step, and only one of its tops was climbed.", "In HSE06 the path dips at least 0.10 eV under its end on that side of the top, so the barrier from that dip is higher."], "conventions": "The reaction energy is the end's less the start's. Each is this route's own local minimum, with the reactants or the products side by side, and their lowest form can lie well under it. Atoms keep their numbers in the clean stack, but for added ones and the site's own H, which follow those, and z runs across the layers. Each near atom is given in one periodic image, so a bond may cross the cell's edge. An IAO charge is an atom's charge in our DFT code's intrinsic atomic orbitals.", "bonds_in_HSE06": {"broken": ["Ge15–Ge20", "F194–H195"], "formed": ["Ge15–H195", "Ge109–F194"]}, "barrier_eV": {"HSE06": 1.73, "HISS": 1.81, "LC-ωPBE": 1.72, "r²SCAN": 1.62, "r²SCAN+rVV10": 1.61, "RPBE": 1.69}, "reverse_barrier_eV": {"HSE06": 1.73, "HISS": 1.91, "LC-ωPBE": 1.87, "r²SCAN": 1.7, "r²SCAN+rVV10": 1.68, "RPBE": 1.57}, "reaction_energy_eV": {"HSE06": 0.0, "HISS": -0.11, "LC-ωPBE": -0.15, "r²SCAN": -0.08, "r²SCAN+rVV10": -0.07, "RPBE": 0.12}, "eV over the neutral dangling bond alone and HF in the gas": {"start": {"HSE06": -0.2, "HISS": -0.23, "LC-ωPBE": -0.21, "r²SCAN": -0.39, "r²SCAN+rVV10": -0.54, "RPBE": 0.07}, "top": {"HSE06": 1.53, "HISS": 1.58, "LC-ωPBE": 1.51, "r²SCAN": 1.23, "r²SCAN+rVV10": 1.07, "RPBE": 1.76}, "end": {"HSE06": -0.2, "HISS": -0.33, "LC-ωPBE": -0.36, "r²SCAN": -0.47, "r²SCAN+rVV10": -0.62, "RPBE": 0.19}}, "eV over the neutral passivated site alone and a free H atom": {"start": {"HSE06": -0.88, "HISS": -0.72, "LC-ωPBE": -0.68, "r²SCAN": -1.01, "r²SCAN+rVV10": -1.08, "RPBE": -1.05}, "top": {"HSE06": 0.85, "HISS": 1.09, "LC-ωPBE": 1.04, "r²SCAN": 0.6, "r²SCAN+rVV10": 0.53, "RPBE": 0.64}, "end": {"HSE06": -0.88, "HISS": -0.83, "LC-ωPBE": -0.83, "r²SCAN": -1.09, "r²SCAN+rVV10": -1.16, "RPBE": -0.93}}, "reaction_energy_between_the_separated_parts_eV": {"HSE06": 0.68, "HISS": 0.5, "LC-ωPBE": 0.47, "r²SCAN": 0.63, "r²SCAN+rVV10": 0.54, "RPBE": 1.12}, "agreement_of_the_functionals": {"spread_of_the_barrier": "0.20 eV, or 12% of HSE06's barrier", "all_give_the_reaction_energy_one_sign": false}, "paths": {"HSE06": {"distance_along_it_angstrom": [0.0, 1.91, 3.7, 6.24, 7.48, 8.74, 10.48], "uncorrected_energy_eV": [0.0, 1.73, 1.1, 0.89, -0.1, 0.37, 0.0], "lengths_angstrom": {"Ge15–Ge20": [2.51, 2.51, 2.51, 2.52, 2.48, 2.49, 3.62], "Ge15–H195": [6.24, 6.49, 5.15, 3.01, 2.91, 2.17, 1.56], "Ge109–F194": [2.83, 1.98, 1.71, 1.71, 1.71, 1.71, 1.71], "F194–H195": [0.96, 1.33, 2.7, 4.94, 4.71, 5.64, 5.93]}}, "r²SCAN": {"distance_along_it_angstrom": [0.0, 0.74, 2.15, 4.01, 6.21, 7.44, 9.18], "uncorrected_energy_eV": [0.0, 0.13, 1.62, 1.05, 0.84, 0.2, -0.08], "lengths_angstrom": {"Ge15–Ge20": [2.52, 2.52, 2.52, 2.52, 2.52, 2.48, 3.6], "Ge15–H195": [6.25, 6.36, 6.48, 5.02, 2.89, 2.31, 1.55], "Ge109–F194": [2.81, 2.73, 1.99, 1.72, 1.72, 1.72, 1.72], "F194–H195": [0.96, 0.94, 1.34, 2.73, 4.53, 5.4, 5.91]}}}, "hydrogen's_vibrations_in_r²SCAN": {"moving_atoms_with_all_others_held": ["H195"], "harmonic_modes_per_cm": {"start": [758, 960, 3086], "top": ["641i", 512, 1254], "end": [547, 616, 1963]}, "zero_point_energy_to_add_eV": {"barrier": {"H": -0.188, "D": -0.133}, "reverse_barrier": {"H": -0.084, "D": -0.06}, "reaction_energy": {"H": -0.104, "D": -0.074}}}, "rates": {"about": "Estimates as (kT/h) exp(−barrier/kT), with any zero-point term above, and with no entropy or tunnelling. They are for atoms that already lie as at that end, so the supply of a reactant isn't in them. A barrier under 0.15 eV has none, nor has a path with no top between its ends, or an end that is held or that lies over a dip. The isotope ratio is from the harmonic partition functions of the modes above. An error of 0.1 eV is a factor of 18 at 125 °C, and of 6 at 400 °C.", "forward at 125 °C": {"log10_per_second": {"HSE06": -6.6, "HISS": -7.6, "LC-ωPBE": -6.5, "r²SCAN": -5.2, "r²SCAN+rVV10": -5.1, "RPBE": -6.1}, "spread_in_decades": 2.5, "rate_over_that_with_D_for_every_moving_H": 4.9}, "forward at 400 °C": {"log10_per_second": {"HSE06": 1.6, "HISS": 1.0, "LC-ωPBE": 1.7, "r²SCAN": 2.4, "r²SCAN+rVV10": 2.5, "RPBE": 1.9}, "spread_in_decades": 1.5, "rate_over_that_with_D_for_every_moving_H": 2.6}, "reverse at 125 °C": {"log10_per_second": {"r²SCAN": -7.5, "r²SCAN+rVV10": -7.3, "RPBE": -5.9}, "spread_in_decades": 1.6, "rate_over_that_with_D_for_every_moving_H": 2.2}, "reverse at 400 °C": {"log10_per_second": {"r²SCAN": 1.0, "r²SCAN+rVV10": 1.2, "RPBE": 2.0}, "spread_in_decades": 1.0, "rate_over_that_with_D_for_every_moving_H": 1.7}}, "electrons_in_HSE06": {"gap of Ge, eV": 0.67, "start": {"iao_charges": {"F194": -0.51, "H195": 0.44, "Ge109": 1.25}, "hirshfeld_spins": {"Ge109": 0.53, "O158": 0.12, "O155": 0.12}, "localised orbitals over the valence edge of Ge": [{"eV": -1.03, "spin": "up", "filling": 1.0, "largest_shares": {"Ge109": 0.17, "O155": 0.05, "O158": 0.05, "O143": 0.03}}, {"eV": -0.99, "spin": "up", "filling": 1.0, "largest_shares": {"Ge109": 0.23, "O155": 0.07, "O158": 0.07, "O143": 0.04}}, {"eV": 1.38, "spin": "down", "filling": 0.0, "largest_shares": {"Ge109": 0.18, "O155": 0.05, "O158": 0.05, "O143": 0.03}}]}, "top": {"iao_charges": {"F194": -0.45, "H195": 0.17, "Ge109": 1.49}, "hirshfeld_spins": {"F194": 0.3, "H195": 0.25, "Ge109": 0.19, "O158": 0.1}, "localised orbitals over the valence edge of Ge": [{"eV": -1.47, "spin": "up", "filling": 1.0, "largest_shares": {"H195": 0.28, "F194": 0.17, "O158": 0.08, "Ge109": 0.07}}, {"eV": 1.43, "spin": "down", "filling": 0.0, "largest_shares": {"H195": 0.14, "F194": 0.11, "Ge109": 0.07, "O158": 0.05}}]}, "end": {"iao_charges": {"F194": -0.52, "H195": -0.04, "Ge109": 1.73}, "hirshfeld_spins": {"Ge20": 0.45}, "localised orbitals over the valence edge of Ge": [{"eV": 0.28, "spin": "down", "filling": 0.0, "largest_shares": {"Ge20": 0.35}}]}}, "ends_in_HSE06": {"start": [{"atom": "F194", "bonds_angstrom": {"H195": 0.955}}, {"atom": "H195", "bonds_angstrom": {"F194": 0.955}}, {"atom": "Ge109", "bonds_angstrom": {"O143": 1.751, "O158": 1.785, "O155": 1.799}, "bond_angles_degrees": [101.8, 107.7, 108.5]}], "end": [{"atom": "F194", "bonds_angstrom": {"Ge109": 1.713}}, {"atom": "H195", "bonds_angstrom": {"Ge15": 1.556}}, {"atom": "Ge109", "bonds_angstrom": {"F194": 1.713, "O143": 1.719, "O158": 1.73, "O155": 1.738}, "bond_angles_degrees": [105.3, 106.1, 106.8, 110.5, 114.1, 114.2]}]}, "near_atoms_in_HSE06_angstrom": {"start": {"H195": [-0.53, 1.19, 0.67], "F194": [-1.21, 0.93, 0.05], "Ge109": [1.05, 0.1, -1.42], "O144": [0.63, 1.58, 1.65], "O164": [-0.55, -2.35, -0.79], "O155": [2.03, 1.46, -0.78], "O158": [2.03, -1.39, -1.3], "O151": [-1.42, -1.58, 1.92], "Ge136": [2.29, 1.59, 0.94], "Ge130": [-1.82, -2.37, 0.41], "Ge121": [1.16, -2.78, -0.73], "O143": [0.91, 0.29, -3.16], "O190": [-3.25, -1.63, -0.27], "Ge119": [0.03, 2.52, 3.04], "O192": [-0.95, 2.42, -2.95], "O142": [-2.21, -0.1, -3.52], "O169": [-3.45, 2.56, 0.84], "O156": [-3.48, 1.67, -1.8], "Ge127": [-2.43, 1.56, -3.17], "O176": [-1.31, 3.46, 2.41], "Ge117": [-3.55, 3.1, -0.81], "Ge116": [2.09, 0.82, -4.31], "O184": [2.0, -3.0, 3.59], "Ge4": [-1.38, 0.22, 5.04], "H99": [4.16, 0.5, 3.85], "Ge7": [1.04, -3.27, 5.05], "Ge15": [-0.02, -1.37, 6.33], "Ge14": [2.9, 1.59, 6.58], "Ge23": [1.41, 0.04, 7.81], "Ge20": [-1.46, -2.67, 7.92]}, "top, those over 0.1 Å from the start": {"H195": [0.0, 0.0, 0.0], "F194": [-0.73, 0.64, -0.91], "Ge109": [1.14, 0.16, -1.34], "O143": [0.9, 0.36, -3.05], "O192": [-0.96, 2.5, -3.05], "O169": [-3.37, 2.48, 0.8]}, "end, those over 0.1 Å from the start": {"H195": [1.63, -0.31, 4.72], "F194": [-0.51, 0.26, -0.79], "O144": [0.63, 1.53, 1.76], "O164": [-0.6, -2.55, -0.8], "O158": [1.88, -1.32, -1.18], "Ge136": [2.24, 1.55, 1.04], "Ge119": [-0.03, 2.62, 2.97], "O176": [-1.28, 3.65, 2.27], "O184": [2.12, -3.2, 3.61], "Ge4": [-1.35, 0.29, 4.96], "Ge15": [0.61, -0.95, 5.7], "Ge20": [-1.51, -2.74, 8.02]}}, "other_routes_in_r²SCAN": ["Its top lies 0.12 eV over the given one's."], "run_times": ["r²SCAN relaxation in our DFT code (193 atoms): 110 s on 16 vCPUs (AMD EPYC).", "r²SCAN single point with a search for lower states in our DFT code, 6 runs (192 to 194 atoms): 179 to 572 s each on 16 vCPUs (AMD EPYC, Intel Xeon).", "sketches of the reaction's routes from a model of springs: 5 s on 2 vCPUs (AMD EPYC).", "searches for saddles and their ends with a learned potential, and not DFT (194 atoms): 52 s on one shared H100.", "r²SCAN single point in our DFT code, 2 runs (194 atoms): 147 to 161 s each on 16 vCPUs (AMD EPYC, Intel Xeon).", "r²SCAN relaxation of a reaction's end in our DFT code, 6 runs (192 to 194 atoms): 198 to 1,826 s each on 16 vCPUs (Intel Xeon).", "r²SCAN elastic band in our DFT code, 2 runs (194 atoms): 2,947 to 3,812 s each on 32 vCPUs (AMD EPYC, Intel Xeon).", "HSE06 relaxation in our DFT code (193 atoms): 240 s on 32 vCPUs (AMD EPYC).", "HSE06 single point with a search for lower states in our DFT code, 3 runs (192 to 193 atoms): 42 to 81 s each on one H100.", "HSE06 relaxation of a reaction's end in our DFT code, 2 runs (194 atoms): 27 to 30 s each on one H100.", "HSE06 elastic band in our DFT code (194 atoms): 376 s on one H100.", "HSE06 single point with a search for lower states in our DFT code, 3 runs (194 atoms): 1,074 to 3,295 s each on 32 vCPUs (Intel Xeon).", "HSE06 relaxation of a reaction's end in our DFT code, 2 runs (192 to 193 atoms): 420 to 631 s each on 32 vCPUs (Intel Xeon).", "HISS single point with a search for lower states in our DFT code, 3 runs (194 atoms): 1,514 to 2,509 s each on 32 vCPUs (Intel Xeon).", "HISS single point with a search for lower states in our DFT code, 3 runs (192 to 193 atoms): 66 to 106 s each on one H100.", "RPBE single point with a search for lower states in our DFT code, 6 runs (192 to 194 atoms): 207 to 562 s each on 16 vCPUs (AMD EPYC, Intel Xeon).", "r²SCAN+rVV10 single point with a search for lower states in our DFT code, 6 runs (192 to 194 atoms): 197 to 1,602 s each on 16 vCPUs (AMD EPYC, Intel Xeon).", "LC-ωPBE single point with a search for lower states in our DFT code, 4 runs (193 to 194 atoms): 2,975 to 13,354 s each on 32 vCPUs (AMD EPYC, Intel Xeon).", "LC-ωPBE single point with a search for lower states in our DFT code, 2 runs (192 to 193 atoms): 83 to 165 s each on one H100.", "r²SCAN displacements of hydrogen in our DFT code, 3 runs (194 atoms): 537 to 1,361 s each on 16 vCPUs (AMD EPYC, Intel Xeon)."]}